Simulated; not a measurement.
{"material": "amorphous Ge₄₇Se₅₃", "family": "selector and phase-change alloys", "design": {"base": "Se", "second": "Ge", "second_percent": 47, "third": null, "third_percent": 0, "fourth": null, "fourth_percent": 0}, "nominal_atomic_percent": {"Ge": 47.0, "Se": 53.0}, "method": "One cell of this glass, which learned potentials quenched from the melt and DFT then relaxed. One cell's values scatter about the glass's. The melts were cooled under a load, which was chosen to bring six trial glasses near their measured densities. So fast a quench leaves more disorder than a real glass has, and the composition may really crystallise or unmix. VASP then calculated the cells in r²SCAN+rVV10 at one k-point, without spin. A cell counts as relaxed if no force is over 0.15 eV/Å. A learned potential proposes how the ions follow a strain or a field, and directions in which it slides are pinned. That can leave one cell's modulus a fifth too high. The moduli are Voigt's averages, an upper bound. Neighbours are counted within 0.4 Å of the sum of their covalent radii but not across four-membered rings, and their means are over the atoms. The mean bond length averages each kind of bond's median. The formation energy is from the elements' crystals and molecules, whose runs had their own cutoff and k-meshes, with no correction. The electrons' responses are plain r²SCAN's. The spectrum is of independent electrons on a finer mesh, with the empty bands raised by HSE06's shift. Tauc's line is fitted where α is 100,000 to 400,000 per cm. The index is at 1550 nm, from that spectrum alone. The index leaves out the defects' absorption, below the Tauc gap or under 0.25 eV in r²SCAN. A nearly gapless cell's index can be a fifth from the others'.", "check_against_measurements": {"summary": "Against measurements on chalcogenide films and glasses, this method's mean error, and its root-mean-square error in a change, were: density 3% low and 4% (32 cases, and 1 with no value); Young's modulus 14% low and 20% (32 cases); index 7% high and 11% (18 cases); dielectric constant κ 4% high and 24% (8 cases, and 2 with no value); Tauc gap 22% low and 29% (27 cases). Over amorphous materials of all sorts, they were 1% high and 2% for 50 bond lengths, and 1% high and 13% for 53 coordination numbers. Between like materials the Tauc gap did no better than predicting no change. There were too few cases to judge dielectric constant κ. No formation energy or thermal conductivity was compared.", "properties": {"density": {"bar": "met", "least_change_taken_as_resolved": "10%"}, "Young's modulus": {"bar": "missed, with an error in a change of 20%, against a bar of 13% and 44% for predicting no change", "least_change_taken_as_resolved": "22%"}, "refractive index": {"bar": "missed, with an error in a change of 11%, against a bar of 3.5% and 22% for predicting no change", "least_change_taken_as_resolved": "13%"}, "mean bond length": {"bar": "missed, with an error in a change of 2.7% among films, against a bar of 2% and 22% for predicting no change", "least_change_taken_as_resolved": "4%"}, "mean coordination number": {"bar": "missed, with an error in a change of 13% (15% among films), against a bar of 10% and 69% for predicting no change", "least_change_taken_as_resolved": "17%"}}, "failed": {"Tauc gap, between like materials": "an error in a change of 29%, against a bar of 9% and 24% for predicting no change"}}, "atoms_in_the_cell": {"Ge": 47, "Se": 53}, "density_g_per_cm3": 4.709, "youngs_modulus_gpa": 26.054, "mean_coordination": 2.92, "mean_bond_length_angstrom": 2.506, "formation_energy_ev_per_atom": -0.133, "static_dielectric_constant": 20.535, "refractive_index": 3.358, "tauc_gap_ev": 1.029, "bulk_modulus_gpa": 19.022, "shear_modulus_gpa": 10.244, "electronic_dielectric_constant": 10.087, "hse06_gap_between_levels_at_gamma_ev": 0.914, "failures": [], "structure_from_the_learned_potential": {"cubic_cell_side_angstrom": 13.808, "positions_angstrom": {"Ge": [[0.155, 10.541, 1.029], [3.651, 7.32, 10.237], [10.47, 2.748, 6.4], [4.789, 12.677, 2.638], [3.712, 6.71, 7.627], [12.565, 0.352, 1.547], [0.249, 5.44, 11.095], [2.348, 12.894, 1.754], [8.502, 8.788, 7.958], [7.383, 5.893, 12.64], [8.241, 0.449, 7.758], [4.891, 6.022, 12.17], [7.152, 11.844, 5.341], [1.821, 1.647, 9.496], [13.637, 9.168, 4.536], [12.034, 1.631, 8.528], [4.754, 3.367, 3.951], [0.664, 0.944, 6.266], [13.746, 11.339, 7.121], [11.07, 6.347, 8.502], [0.267, 12.552, 3.666], [11.579, 9.696, 10.365], [3.252, 7.105, 4.166], [3.321, 11.086, 9.444], [5.627, 0.876, 11.954], [8.843, 8.74, 0.178], [12.801, 5.2, 4.717], [8.478, 3.4, 9.697], [6.055, 13.351, 8.325], [7.491, 11.415, 0.401], [0.058, 8.523, 9.822], [7.033, 9.677, 3.91], [3.687, 13.221, 5.992], [13.439, 7.175, 1.561], [13.658, 12.879, 11.424], [8.609, 7.205, 10.959], [11.137, 4.466, 12.01], [5.911, 7.249, 2.504], [9.158, 1.342, 0.841], [2.276, 12.146, 11.519], [10.52, 2.11, 3.939], [3.504, 2.776, 0.31], [4.044, 3.754, 11.869], [6.531, 5.721, 6.44], [2.62, 4.874, 1.205], [11.297, 4.055, 1.306], [8.74, 12.146, 10.512]], "Se": [[3.138, 0.555, 11.503], [12.654, 3.015, 3.199], [1.735, 1.271, 0.873], [6.161, 12.619, 10.599], [12.589, 13.636, 5.426], [9.315, 0.851, 9.839], [10.562, 5.125, 5.871], [0.376, 5.169, 0.478], [1.566, 7.605, 11.572], [8.585, 3.819, 12.393], [9.103, 3.398, 2.458], [6.293, 13.342, 0.903], [4.833, 10.366, 3.091], [5.467, 7.978, 6.667], [12.732, 8.688, 13.731], [2.287, 4.193, 10.287], [4.648, 9.399, 10.579], [13.531, 1.424, 10.953], [5.925, 0.014, 4.458], [11.66, 6.711, 3.017], [4.497, 4.527, 7.248], [6.492, 9.468, 13.434], [11.086, 3.779, 9.518], [6.406, 5.262, 3.883], [8.76, 10.421, 2.221], [5.468, 2.762, 1.545], [10.261, 13.787, 2.763], [5.58, 2.803, 10.34], [2.56, 4.711, 3.563], [12.343, 10.805, 3.087], [2.317, 1.1, 4.625], [1.596, 9.668, 8.364], [4.471, 1.104, 7.674], [8.182, 6.27, 8.815], [2.835, 11.28, 13.635], [11.067, 9.007, 8.009], [12.25, 12.022, 9.692], [9.24, 12.706, 6.275], [8.027, 6.497, 1.064], [12.569, 12.286, 13.543], [1.572, 10.936, 5.076], [5.84, 11.247, 7.284], [1.84, 7.003, 6.138], [9.278, 12.275, 12.902], [11.477, 1.852, 13.695], [4.002, 6.782, 0.519], [8.103, 9.417, 10.345], [10.921, 6.886, 11.394], [13.725, 6.356, 8.722], [8.041, 2.611, 6.785], [1.472, 13.171, 7.897], [0.153, 2.946, 7.365], [1.431, 8.311, 2.681]]}}, "structure_relaxed_by_dft": {"cubic_cell_side_angstrom": 13.89, "positions_angstrom": {"Ge": [[0.037, 10.302, 0.368], [3.569, 7.338, 10.285], [10.577, 2.548, 6.414], [4.89, 12.86, 2.912], [3.512, 6.763, 7.671], [12.489, 0.255, 1.358], [0.167, 5.603, 11.325], [2.525, 13.288, 1.98], [8.631, 8.932, 7.95], [7.363, 5.9, 12.548], [8.336, 0.476, 7.951], [4.84, 6.034, 12.208], [7.364, 12.018, 5.47], [1.821, 1.66, 9.567], [13.855, 9.208, 4.403], [12.116, 1.557, 8.614], [4.881, 3.556, 4.017], [0.778, 0.948, 6.239], [13.845, 11.335, 7.295], [11.176, 6.259, 8.433], [0.721, 12.42, 3.599], [11.598, 9.707, 10.392], [3.263, 7.221, 4.263], [3.386, 11.132, 9.624], [5.55, 0.888, 12.134], [8.82, 8.873, 13.856], [12.947, 4.973, 4.737], [8.49, 3.407, 9.785], [6.161, 13.413, 8.506], [7.407, 11.47, 0.556], [0.015, 8.562, 9.846], [7.169, 9.808, 4.06], [3.824, 13.311, 6.147], [13.394, 7.114, 1.609], [13.779, 12.895, 11.408], [8.552, 7.15, 10.773], [11.168, 4.468, 12.039], [6.071, 7.51, 2.185], [9.09, 1.339, 0.808], [2.301, 12.174, 11.788], [10.526, 1.982, 3.899], [3.547, 2.854, 0.382], [3.996, 3.76, 11.976], [6.422, 6.112, 6.354], [2.679, 4.986, 1.23], [11.279, 4.046, 1.317], [8.672, 12.315, 10.714]], "Se": [[3.081, 0.553, 11.618], [12.68, 2.878, 3.097], [1.697, 1.47, 1.096], [6.153, 12.669, 10.801], [13.028, 13.685, 4.962], [9.338, 0.905, 10.101], [10.706, 4.94, 5.905], [0.424, 5.171, 0.484], [1.546, 7.786, 11.678], [8.638, 3.839, 12.482], [9.097, 3.386, 2.518], [6.312, 13.458, 1.094], [4.942, 10.537, 3.331], [5.121, 8.201, 6.67], [12.224, 8.408, 0.045], [2.136, 4.174, 10.508], [4.798, 9.328, 10.415], [13.609, 1.378, 10.986], [6.063, 0.128, 4.697], [11.738, 6.562, 3.172], [4.619, 4.694, 7.334], [6.366, 9.598, 13.54], [11.146, 3.75, 9.539], [6.346, 5.585, 3.797], [8.842, 10.379, 2.184], [5.5, 2.761, 1.628], [10.219, 13.767, 2.655], [5.58, 2.793, 10.481], [2.632, 4.785, 3.592], [12.895, 11.003, 2.649], [2.629, 1.294, 4.857], [1.644, 9.733, 8.437], [4.547, 1.057, 7.868], [8.148, 6.35, 8.537], [2.879, 11.637, 0.237], [11.183, 9.025, 7.995], [12.462, 11.967, 9.605], [9.433, 12.875, 6.461], [8.095, 6.582, 0.879], [12.463, 12.253, 13.326], [1.788, 10.86, 5.064], [6.061, 11.335, 7.404], [1.654, 6.941, 6.122], [9.178, 12.35, 13.12], [11.413, 1.858, 13.686], [4.024, 6.927, 0.479], [8.323, 9.465, 10.405], [10.858, 6.826, 11.26], [13.809, 6.317, 8.859], [8.131, 2.608, 6.916], [1.46, 13.257, 7.919], [0.067, 2.901, 7.353], [1.411, 8.273, 2.541]]}}, "run_times": ["melt and quench on a learned NEP in LAMMPS, and an anneal on PET-MAD-S 1.6, 6 runs (100 atoms): 844 to 1,565 s each on 4 vCPUs (AMD EPYC).", "r²SCAN+rVV10 relaxation in VASP, 6 runs (100 atoms): 319 to 1,264 s each on 16 vCPUs (AMD EPYC, Intel Xeon).", "r²SCAN response to a field in VASP, 4 runs (100 atoms): 2,264 to 3,148 s each on 16 vCPUs (AMD EPYC).", "r²SCAN+rVV10 force constants in VASP, 4 runs (100 atoms): 411 to 595 s each on 16 vCPUs (AMD EPYC, Intel Xeon).", "r²SCAN+rVV10 elastic constants in VASP, 6 runs (100 atoms): 568 to 1,225 s each on 16 vCPUs (AMD EPYC, Intel Xeon).", "HSE06 levels in VASP, 4 runs (100 atoms): 133 to 157 s each on 16 vCPUs (AMD EPYC, Intel Xeon).", "r²SCAN optical spectrum in VASP, 4 runs (100 atoms): 314 to 632 s each on 16 vCPUs (AMD EPYC, Intel Xeon)."]}